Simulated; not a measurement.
{"formula": "TaVIr2Ge2", "space_group": "Pm", "property": "refractive index and optical absorption", "method": {"name": "r²SCAN by independent particles, moved to HSE06's gap, without excitons, local fields, phonons or spin–orbit coupling", "program": "dft", "known_error": "In our tests on 54 crystals with direct gaps over 1.2 eV, it missed the refractive index measured below the gap by 3% on average, while Abbe numbers were about a quarter too high, and absorption near the edge was often only half the measured."}, "notes": ["If p, d or f levels of Ir form a band edge, spin–orbit coupling mixes them, which can brighten a weak or forbidden transition, though not one that parity forbids, and can shrink the spread between polarisations.", "The onsets share the error of HSE06's gap. In our tests on nine compounds of Pd, Pt or Ir without moments, none an oxide, fluoride or chloride, HSE06 missed the measured gap by 0.3 eV on average, either way.", "Coordinates of k are in the reciprocal axes of the conventional cell.", "The remaining notes are on the crystal's structure and ground state.", "In an intermetallic compound, boride, carbide or silicide of a transition metal, the gap in r²SCAN can be too wide as well as too narrow."], "caution": "Some of these results are doubtful; see the notes after them.", "structure": {"cell": {"a": 8.334, "b": 4.172, "c": 12.498, "beta": 109.47}, "sites": [["Ta", "1a", 0, 0, 0], ["Ta", "1a", 0.2452, 0, 0.4964], ["Ta", "1a", 0.4964, 0, 0.999], ["Ta", "1b", 0.6228, 0.5, 0.7462], ["V", "1a", 0.7473, 0, 0.4948], ["V", "1b", 0.1193, 0.5, 0.7448], ["V", "1b", 0.3747, 0.5, 0.25], ["V", "1b", 0.8715, 0.5, 0.2489], ["Ir", "1a", 0.1813, 0, 0.8684], ["Ir", "1a", 0.4389, 0, 0.372], ["Ir", "1a", 0.6865, 0, 0.8736], ["Ir", "1a", 0.9288, 0, 0.3699], ["Ir", "1b", 0.0645, 0.5, 0.129], ["Ir", "1b", 0.3046, 0.5, 0.6234], ["Ir", "1b", 0.5606, 0.5, 0.1274], ["Ir", "1b", 0.8116, 0.5, 0.6178], ["Ge", "1a", 0.1246, 0, 0.2508], ["Ge", "1a", 0.3701, 0, 0.7476], ["Ge", "1a", 0.6217, 0, 0.2486], ["Ge", "1a", 0.8723, 0, 0.7425], ["Ge", "1b", 0.2465, 0.5, 0.9974], ["Ge", "1b", 0.499, 0.5, 0.4959], ["Ge", "1b", 0.7504, 0.5, 0.0027], ["Ge", "1b", 0.9927, 0.5, 0.4933]], "relaxed_in": "r²SCAN", "starting_structure": "a calculated one from the Open Quantum Materials Database"}, "values": {"refractive_index_at_long_wavelengths": 4.18, "electronic_permittivity": 17.5, "refractive_index_at_589_nm": 5.78, "refractive_index_at_589_nm_by_polarisation": {"at 3° from c": 5.65, "nearly perpendicular to the bc plane": 5.75, "along b": 5.94}, "birefringence_at_long_wavelengths": 0.035, "birefringence_at_589_nm": 0.288, "abbe_number": null, "onset_of_direct_absorption_at_1_per_μm_eV": 1.89, "onset_above_band_gap_eV": 0.67, "onset_of_direct_absorption_at_10_per_μm_eV": 2.18, "direct_absorption_at_589_nm_per_μm": 5.3, "efficiency_of_an_ideal_solar_cell_0.5_μm_thick_by_direct_absorption_percent": 16.1}, "ground_state": {"method": "r²SCAN", "program": "dft", "energy_above_hull_meV_per_atom": 12, "magnetic_order": "none"}, "notes_on_the_results": {"notes": ["Every transition is moved up by 0.67 eV, which makes the least direct gap 1.46 eV, as in HSE06. The band gap in HSE06 is 1.22 eV, and without phonons nothing is absorbed between the two.", "The transition across r²SCAN's least direct gap, at the zone-boundary point k = (0, 0.5, 0.5), is weak: its Kane energy 2|p|²/m is 0.03 eV, as a mean over polarisations. That is summed over the 2 transitions within about 0.03 eV of the lowest. The first transition at that point whose mean Kane energy is 1 eV or more lies 0.77 eV higher.", "Direct absorption that is under 1 per μm, but can still matter in a thick piece, begins at the least direct gap of 1.46 eV.", "Some polarisation reaches 1 per μm at 1.84 eV, and at 1.97 eV all of them do, a spread of 0.14 eV. The first polarisation lies along b and the last nearly perpendicular to the ab plane, 90° apart.", "Up to 8 eV, the mean ε₂, smoothed by 0.1 eV, has a peak of 28 at 2.5 eV.", "Light of 589 nm lies above the direct gap, so the index there is the real part of a complex one, which we haven't tested and which can change fast with the wavelength. The mean index rises by 0.1958 from 656 to 486 nm, for an Abbe number of 24.5, which doesn't count, since the crystal absorbs at or near those wavelengths.", "Sunlight (AM1.5G) offers 39.2 mA/cm² above the band gap of 1.22 eV, of which a film 500 nm thick on a mirror, with no reflection at its front, absorbs 19.4 by direct transitions. With only the radiative loss of a perfect absorber with that gap, a film's efficiency would be 16.1%."]}, "run_times": {"this_property": ["HSE06 single point with band energies (24 atoms, 50 k-points, bands at 8 k-points): 86 s on 32 vCPUs (AMD EPYC).", "r²SCAN single point with independent-particle optics (24 atoms, 72 k-points, 339 bands, k·p interpolation between the k-points): 2.0 min on 16 vCPUs (AMD EPYC).", "r²SCAN single point with independent-particle optics (24 atoms, 72 k-points, 1 k-point for the optics, 113 empty bands): 65 s on 16 vCPUs (AMD EPYC).", "Together these used 96 vCPU-minutes."]}}